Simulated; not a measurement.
{"formula": "Cs2ZrF6", "space_group": "P-3m1", "property": "refractive index and optical absorption", "method": {"name": "r²SCAN by independent particles, moved to HSE06's gap, without excitons, local fields, phonons or spin–orbit coupling", "program": "dft", "known_error": "In our tests on 54 crystals with direct gaps over 1.2 eV, it missed the refractive index measured below the gap by 3% on average, while Abbe numbers were about a quarter too high, and absorption near the edge was often only half the measured."}, "notes": ["The onsets rest on HSE06's gap, which is too narrow in such halides, and leave out excitons, which lower a real edge and so take back part of that error. In our tests on five, that gap lay from 1.5 eV under the measured edge of absorption to 0.3 above it.", "The remaining notes are on the crystal's structure and ground state.", "The gap of a halide in r²SCAN is typically 25 to 35% too narrow, by our tests."], "caution": "The crystal's structure or ground state is in some doubt; see the notes after the results.", "values": {"refractive_index_at_long_wavelengths": 1.51, "electronic_permittivity": 2.28, "refractive_index_at_589_nm": 1.52, "refractive_index_at_589_nm_by_polarisation": {"across c": 1.52, "along c": 1.51}, "birefringence_at_long_wavelengths": 0.017, "birefringence_at_589_nm": 0.018, "abbe_number": 84, "onset_of_direct_absorption_at_1_per_μm_eV": 9.27, "onset_above_band_gap_eV": 0.05, "onset_of_direct_absorption_at_10_per_μm_eV": 9.39, "direct_absorption_at_589_nm_per_μm": 0, "efficiency_of_an_ideal_solar_cell_0.5_μm_thick_by_direct_absorption_percent": 0.0}, "structure": {"cell": {"a": 6.4, "c": 4.977}, "sites": [["Cs", "2d", "1/3", "2/3", 0.3023], ["Zr", "1a", 0, 0, 0], ["F", "6i", 0.1521, 0.8479, 0.7771]], "relaxed_in": "r²SCAN", "starting_structure": "a measured one from the Crystallography Open Database"}, "ground_state": {"method": "r²SCAN", "program": "dft", "energy_above_hull_meV_per_atom": 0, "magnetic_order": "none"}, "notes_on_the_results": {"notes": ["Every transition is moved up by 1.51 eV, which makes the least direct gap 9.23 eV, as in HSE06. That is also its band gap, to within 0.02 eV.", "The transition across r²SCAN's least direct gap, at Γ, is forbidden or nearly so: its Kane energy 2|p|²/m is under 0.01 eV. The first transition at that point whose mean Kane energy is 1 eV or more lies 0.22 eV higher.", "The polarisations' onsets lie close together: their spread, from where one reaches 1 per μm to where all do, is 0.04 eV.", "Up to 16 eV, the mean ε₂, smoothed, has peaks of 3.9 at 9.8 eV, 3.4 at 12.1 eV and 3.3 at 14.1 eV.", "The remaining notes are on the crystal's structure and ground state.", "Learned potentials relaxed some other structures of this formula and put them higher, and DFT didn't calculate them, so one may still be lower."]}, "run_times": {"this_property": ["HSE06 single point with band energies (9 atoms, 36 k-points, bands at 3 k-points): 11 s on 16 vCPUs (AMD EPYC).", "r²SCAN single point with independent-particle optics, 2 runs (9 atoms, 150 k-points): 9 s (1 k-point for the optics, 33 empty bands) and 2.7 min (48 empty bands) on 4 vCPUs (AMD EPYC).", "Together these used 14 vCPU-minutes."]}}